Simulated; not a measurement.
{"formula": "Ba3GdInS6", "space_group": "R-3c", "property": "surface energy and band edges", "of": {"face": "(0 2 -2 1)", "terminations": ["BaIn (out of Ba2In), with S at 0.32 Å, S at 0.81 Å, BaGdS2 at 1.20 Å, S at 1.59 Å, S at 2.08 Å, Ba2In at 2.42 Å and S at 2.77 Å beneath it as cut", "Ba (out of Ba2In), with S at 0.29 Å beneath it as cut"]}, "method": {"name": "r²SCAN+rVV10 on a slab", "program": "dft"}, "notes": ["The cut shares one plane's atoms unevenly between the two sides, and a face that ends in a whole plane can have very different values.", "The cut breaks 13.4 Ba–S (3.16 to 3.33 Å), 2.5 In–S (2.63 Å) and 1.7 Gd–S (2.79 Å) bonds per nm², for the two new faces together.", "The slab's two sides differ, so its energy and stress are their means, and any pair of numbers is in the order of the terminations.", "The slab is bare and stoichiometric. A learned potential (PET-OMat, with Tb for Gd) chose its cut.", "The remaining notes are on the crystal's structure and ground state.", "The gap in r²SCAN+rVV10 is typically 20 to 30% too narrow, by our tests.", "r²SCAN+rVV10 can choose the wrong magnetic order, or give one to a crystal that really has none."], "caution": "Some of these results are doubtful; see the notes after them.", "structure": {"cell": {"a": 12.107, "c": 13.84}, "sites": [["Ba", "18e", 0.3805, 0, 0.25], ["Gd", "6a", 0, 0, 0.25], ["In", "6b", 0, 0, 0], ["S", "36f", 0.0274, 0.1841, 0.3836]], "relaxed_in": "r²SCAN+rVV10", "starting_structure": "a measured one from the Crystallography Open Database", "slab": {"atoms": 110, "thickness_A": 24.5, "surface_cell": {"a": 11.58, "b": 11.58, "gamma": 116.9}}}, "values": {"mean_surface_energy_J_per_m2": null, "ionisation_energy_eV": null, "electron_affinity_eV": null}, "ground_state": {"method": "r²SCAN+rVV10", "program": "dft", "energy_above_hull_meV_per_atom": 0, "magnetic_order": "ferromagnetic", "kind_of_order_is_decided_in_this_method": false}, "notes_on_the_results": {"notes": ["As cut, the slab has an electric field inside, from a polar cut or from charge that passes between its sides, and it wasn't relaxed. Another termination of this face needn't have one. Such a field tilts a slab's levels, and makes its energy depend on its thickness. So its figures are unreliable, and none is given as a value.", "The remaining notes are on the crystal's structure and ground state.", "The magnetic order is undecided, since the lowest states are too close to rank with confidence."], "on_the_method": {"known_error": "None applies, since it gives no value."}}, "run_times": {"this_property": ["The learned potential PET-OMat, first guess at the structure, which DFT may not use (22 atoms): 10 s on 4 vCPUs (AMD EPYC).", "The learned potential PET-OMat, screening and relaxations of candidate slabs, 6 runs: from 10 s (at most 96 atoms) to 4.3 min (at most 96 atoms, 12 faces) on 16 vCPUs, summing to 12 min.", "r²SCAN+rVV10 relaxation in a fixed cell, 5 runs (spin-polarised, cell with vacuum): from 55 s (44 atoms, 4 k-points, 5 steps) to 3.8 min (88 atoms, 2 k-points, 12 steps) on 16 vCPUs (AMD EPYC), summing to 12 min.", "r²SCAN+rVV10 relaxation in a fixed cell, 3 runs (2 k-points, spin-polarised, cell with vacuum): from 2.7 min (132 atoms, 6 steps) to 4.4 min (198 atoms, 6 steps) on 32 vCPUs (AMD EPYC), summing to 11 min.", "r²SCAN+rVV10 single point, 22 runs (spin-polarised): from 9 s (22 atoms, 3×3×3 k-mesh) to 25 min (66 atoms, 49 k-points, cell with vacuum) on 16 vCPUs (AMD EPYC), summing to 87 min.", "r²SCAN+rVV10 single point, 2 runs (22 atoms, spin-polarised): 31 s (20 k-points) and 38 s (24 k-points) on 4 vCPUs (AMD EPYC).", "r²SCAN+rVV10 single point, 3 runs (spin-polarised, cell with vacuum): from 2.8 min (198 atoms, 2 k-points) to 30 min (110 atoms, 25 k-points) on 32 vCPUs, summing to 49 min.", "r²SCAN+rVV10 single point with band energies, 4 runs (spin-polarised): from 11 s (22 atoms, 3×3×3 k-mesh, bands at 1 k-point) to 19 min (198 atoms, 2 k-points, bands at 9 k-points, cell with vacuum) on 16 vCPUs (AMD EPYC), summing to 37 min.", "r²SCAN+rVV10 single point with band energies (198 atoms, 2 k-points, bands at 9 k-points, spin-polarised, cell with vacuum): 8.8 min on 32 vCPUs (AMD EPYC).", "HSE06 single point with band energies (22 atoms, 3×3×3 k-mesh, bands at 2 k-points, spin-polarised): 83 s on 16 vCPUs (AMD EPYC).", "HSE06 single point, 4 runs (spin-polarised, cell with vacuum): from 2.8 min (44 atoms, 4 k-points) to 8.6 min (132 atoms, 1 k-point) on 16 vCPUs (AMD EPYC), summing to 24 min.", "Together these used 83 vCPU-hours.", "These runs were for 8 cuts of its faces together."]}}